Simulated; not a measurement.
{"material": "amorphous Ge₃₉Si₁₀S₅₁", "family": "infrared chalcogenide glasses", "design": {"base": "S", "second": "Si", "second_percent": 10, "third": "Ge", "third_percent": 39, "fourth": null, "fourth_percent": 0}, "nominal_atomic_percent": {"Ge": 39.0, "S": 51.0, "Si": 10.0}, "method": "One cell of this glass, which learned potentials quenched from the melt and DFT then relaxed. One cell's values scatter about the glass's. The melts were cooled under a load, which was chosen to bring six trial glasses near their measured densities. So fast a quench leaves more disorder than a real glass has, and the composition may really crystallise or unmix. VASP then calculated the cells in r²SCAN+rVV10 at one k-point, without spin. A cell counts as relaxed if no force is over 0.15 eV/Å. A learned potential proposes how the ions follow a strain or a field, and directions in which it slides are pinned. That can leave one cell's modulus a fifth too high. The moduli are Voigt's averages, an upper bound. Neighbours are counted within 0.4 Å of the sum of their covalent radii but not across four-membered rings, and their means are over the atoms. The mean bond length averages each kind of bond's median. The formation energy is from the elements' crystals and molecules, whose runs had their own cutoff and k-meshes, with no correction. The electrons' responses are plain r²SCAN's. The spectrum is of independent electrons on a finer mesh, with the empty bands raised by HSE06's shift. Tauc's line is fitted where α is 100,000 to 400,000 per cm. The index is at 1550 nm, from that spectrum alone. The index leaves out the defects' absorption, below the Tauc gap or under 0.25 eV in r²SCAN. A nearly gapless cell's index can be a fifth from the others'.", "check_against_measurements": {"summary": "Against measurements on chalcogenide films and glasses, this method's mean error, and its root-mean-square error in a change, were: density 3% low and 4% (32 cases, and 1 with no value); Young's modulus 14% low and 20% (32 cases); index 7% high and 11% (18 cases); dielectric constant κ 4% high and 24% (8 cases, and 2 with no value); Tauc gap 22% low and 29% (27 cases). Over amorphous materials of all sorts, they were 1% high and 2% for 50 bond lengths, and 1% high and 13% for 53 coordination numbers. Between like materials the Tauc gap did no better than predicting no change. There were too few cases to judge dielectric constant κ. No formation energy or thermal conductivity was compared.", "properties": {"density": {"bar": "met", "least_change_taken_as_resolved": "10%"}, "Young's modulus": {"bar": "missed, with an error in a change of 20%, against a bar of 13% and 44% for predicting no change", "least_change_taken_as_resolved": "22%"}, "refractive index": {"bar": "missed, with an error in a change of 11%, against a bar of 3.5% and 22% for predicting no change", "least_change_taken_as_resolved": "13%"}, "mean bond length": {"bar": "missed, with an error in a change of 2.7% among films, against a bar of 2% and 22% for predicting no change", "least_change_taken_as_resolved": "4%"}, "mean coordination number": {"bar": "missed, with an error in a change of 13% (15% among films), against a bar of 10% and 69% for predicting no change", "least_change_taken_as_resolved": "17%"}}, "failed": {"Tauc gap, between like materials": "an error in a change of 29%, against a bar of 9% and 24% for predicting no change"}}, "atoms_in_the_cell": {"Ge": 39, "S": 51, "Si": 10}, "density_g_per_cm3": 3.339, "youngs_modulus_gpa": 34.4, "mean_coordination": 2.96, "mean_bond_length_angstrom": 2.324, "formation_energy_ev_per_atom": -0.282, "static_dielectric_constant": 14.658, "refractive_index": 2.99, "tauc_gap_ev": 0.898, "bulk_modulus_gpa": 25.171, "shear_modulus_gpa": 13.52, "electronic_dielectric_constant": 8.437, "hse06_gap_between_levels_at_gamma_ev": 0.888, "failures": [], "structure_from_the_learned_potential": {"cubic_cell_side_angstrom": 13.368, "positions_angstrom": {"Ge": [[12.071, 2.318, 6.07], [5.203, 0.814, 8.494], [1.03, 7.889, 8.3], [12.166, 9.008, 9.037], [9.785, 2.89, 6.724], [5.884, 8.14, 7.75], [13.301, 2.887, 2.598], [0.353, 3.118, 7.777], [6.904, 1.8, 12.966], [8.044, 8.143, 9.137], [2.379, 1.994, 0.901], [4.906, 11.048, 9.537], [10.668, 7.775, 5.518], [9.377, 2.869, 9.109], [12.01, 0.203, 4.68], [8.602, 4.808, 3.124], [2.289, 5.343, 2.139], [1.486, 4.693, 6.132], [3.223, 4.673, 10.07], [1.16, 6.152, 10.068], [2.2, 12.233, 11.029], [10.263, 7.382, 8.118], [3.284, 2.039, 9.619], [2.876, 11.215, 2.551], [10.626, 5.546, 4.483], [12.471, 13.332, 2.125], [8.954, 1.889, 0.971], [1.521, 10.292, 5.626], [2.184, 0.26, 4.918], [7.686, 6.943, 11.253], [5.357, 4.15, 6.431], [7.349, 8.34, 0.001], [12.839, 4.412, 9.717], [3.455, 7.503, 7.451], [4.9, 1.425, 1.071], [10.422, 5.166, 9.56], [8.044, 10.723, 7.379], [5.682, 5.503, 10.443], [6.955, 2.444, 9.48]], "S": [[5.221, 12.628, 1.632], [6.187, 3.377, 11.467], [12.538, 4.099, 4.643], [0.094, 12.771, 11.555], [1.485, 13.202, 2.57], [6.666, 7.231, 5.828], [5.505, 9.315, 3.113], [1.215, 9.491, 3.377], [11.939, 11.227, 8.659], [10.55, 1.853, 12.8], [0.313, 12.472, 5.851], [3.272, 0.787, 11.574], [1.431, 1.321, 8.528], [10.054, 3.131, 2.382], [8.989, 8.531, 4.097], [4.837, 1.963, 6.552], [11.679, 11.116, 2.066], [11.896, 7.816, 2.285], [2.896, 4.33, 13.315], [10.71, 1.104, 9.577], [7.628, 0.341, 11.359], [10.209, 12.379, 5.354], [9.474, 5.061, 6.392], [6.111, 2.169, 2.872], [5.412, 6.094, 2.793], [2.723, 10.787, 12.703], [4.356, 8.702, 10.319], [0.096, 6.467, 6.814], [6.802, 12.441, 4.651], [0.705, 6.718, 12.194], [9.558, 5.737, 11.581], [3.421, 11.594, 4.878], [2.602, 11.456, 9.021], [7.913, 13.026, 7.762], [5.507, 10.341, 7.326], [12.408, 9.283, 11.278], [0.011, 3.215, 11.611], [8.147, 10.278, 9.643], [9.038, 6.231, 1.302], [10.307, 11.825, 11.86], [6.228, 10.259, 12.778], [6.672, 4.642, 8.466], [12.007, 9.565, 5.406], [8.66, 13.204, 1.847], [13.217, 4.932, 1.389], [3.862, 7.788, 0.243], [8.25, 2.1, 5.306], [2.314, 3.167, 3.078], [3.239, 7.528, 5.168], [9.116, 9.484, 0.767], [3.398, 5.149, 7.741]], "Si": [[5.561, 7.846, 1.539], [12.096, 11.327, 10.791], [4.346, 9.433, 12.29], [6.782, 0.13, 2.825], [12.457, 9.625, 3.287], [0.812, 4.719, 12.848], [5.203, 7.583, 4.357], [9.753, 8.014, 2.171], [8.385, 0.046, 5.734], [9.816, 0.466, 11.393]]}}, "structure_relaxed_by_dft": {"cubic_cell_side_angstrom": 13.317, "positions_angstrom": {"Ge": [[12.068, 2.31, 6.058], [5.237, 0.878, 8.467], [1.091, 7.949, 8.24], [12.131, 9.03, 8.918], [9.794, 2.901, 6.749], [5.952, 8.084, 7.671], [13.078, 2.868, 2.578], [0.466, 3.173, 7.673], [6.831, 1.757, 12.975], [8.051, 8.058, 9.094], [2.246, 1.904, 0.93], [4.944, 11.002, 9.47], [10.556, 7.833, 5.476], [9.453, 2.942, 9.145], [12.017, 0.218, 4.593], [8.498, 4.753, 3.2], [2.169, 5.264, 2.271], [1.538, 4.805, 6.003], [3.237, 4.679, 10.052], [1.275, 6.268, 10.081], [2.183, 12.154, 10.922], [10.26, 7.359, 8.067], [3.287, 2.018, 9.599], [2.911, 10.996, 2.513], [10.528, 5.552, 4.502], [12.47, 13.221, 2.039], [8.902, 1.879, 1.016], [1.448, 10.09, 5.569], [2.246, 0.135, 4.871], [7.67, 6.886, 11.21], [5.378, 4.152, 6.419], [7.228, 8.281, 13.258], [12.913, 4.513, 9.632], [3.51, 7.532, 7.467], [4.794, 1.399, 1.138], [10.5, 5.257, 9.597], [8.17, 10.682, 7.444], [5.679, 5.447, 10.438], [7.051, 2.369, 9.527]], "S": [[5.154, 12.545, 1.703], [6.108, 3.319, 11.447], [12.46, 4.139, 4.645], [0.095, 12.753, 11.466], [1.53, 13.045, 2.486], [6.695, 7.141, 5.739], [5.532, 9.249, 3.047], [1.157, 9.277, 3.306], [11.836, 11.259, 8.591], [10.517, 1.904, 12.796], [0.322, 12.369, 5.789], [3.328, 0.689, 11.524], [1.386, 1.338, 8.553], [10.0, 3.086, 2.482], [8.918, 8.686, 4.053], [4.86, 1.934, 6.502], [11.687, 11.01, 1.9], [11.725, 7.714, 2.281], [2.86, 4.342, 0.046], [10.793, 1.163, 9.596], [7.649, 0.407, 11.279], [10.127, 12.379, 5.129], [9.451, 5.083, 6.453], [6.115, 2.159, 2.882], [5.29, 6.034, 2.754], [2.583, 10.677, 12.596], [4.356, 8.632, 10.244], [0.11, 6.538, 6.761], [6.729, 12.458, 4.726], [0.658, 6.751, 12.193], [9.542, 5.691, 11.612], [3.393, 11.336, 4.856], [2.597, 11.383, 8.903], [8.021, 12.993, 7.784], [5.647, 10.311, 7.26], [12.337, 9.271, 11.172], [0.061, 3.261, 11.514], [8.148, 10.181, 9.71], [8.806, 6.212, 1.37], [10.267, 11.809, 11.827], [6.1, 10.222, 12.727], [6.655, 4.671, 8.471], [11.902, 9.623, 5.317], [8.595, 13.101, 1.834], [13.092, 4.918, 1.363], [3.743, 7.753, 0.247], [8.165, 2.159, 5.416], [2.192, 3.037, 3.12], [3.268, 7.606, 5.182], [9.021, 9.413, 0.679], [3.397, 5.17, 7.687]], "Si": [[5.471, 7.771, 1.49], [12.032, 11.315, 10.716], [4.24, 9.372, 12.22], [6.744, 0.103, 2.851], [12.369, 9.539, 3.199], [0.818, 4.737, 12.813], [5.202, 7.542, 4.312], [9.596, 7.999, 2.159], [8.374, 0.084, 5.735], [9.849, 0.512, 11.378]]}}, "run_times": ["melt and quench on a learned NEP in LAMMPS, and an anneal on PET-MAD-S 1.6, 6 runs (100 atoms): 1,423 to 1,471 s each on 4 vCPUs (AMD EPYC).", "r²SCAN+rVV10 relaxation in VASP, 6 runs (100 atoms): 451 to 1,882 s each on 16 vCPUs (AMD EPYC).", "r²SCAN response to a field in VASP, 4 runs (100 atoms): 1,420 to 2,083 s each on 16 vCPUs (AMD EPYC, Intel Xeon).", "r²SCAN+rVV10 force constants in VASP, 4 runs (100 atoms): 397 to 1,100 s each on 16 vCPUs (AMD EPYC, Intel Xeon).", "r²SCAN+rVV10 elastic constants in VASP, 6 runs (100 atoms): 708 to 1,444 s each on 16 vCPUs (AMD EPYC, Intel Xeon).", "HSE06 levels in VASP, 4 runs (100 atoms): 108 to 185 s each on 16 vCPUs (AMD EPYC, Intel Xeon).", "r²SCAN optical spectrum in VASP, 4 runs (100 atoms): 402 to 553 s each on 16 vCPUs (AMD EPYC, Intel Xeon)."]}